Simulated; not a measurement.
{"formula": "Cu2Hg2SF6", "space_group": "Fd-3m", "property": "dielectric response", "method": {"name": "PBEsol+U (U = 7 eV on Cu) perturbation theory, at 0 K, in its magnetic order", "program": "dft", "known_error": "In our tests of PBEsol on magnetic insulators, nearly all with a U, the electronic permittivity was typically 17% above the measured one (17 crystals, whose mean errors ran from 5 to 40%), and the static one typically 15% off, mostly too high, and at worst by about 43% (19, many measured at room temperature)."}, "notes": ["HSE06, or a U, can also open a gap in a crystal that is really a metal, and an insulator's response then doesn't apply to it.", "The indices and the reflectance, at normal incidence, hold well below the gap and above the vibrations, and the polarisability is by Clausius and Mossotti's relation. A single permittivity is a mean over directions, and the single index and the reflectance follow from the mean electronic permittivity. The principal indices are listed lowest first, and the birefringence is their spread.", "Tensors have x along a and y in the plane of a and b.", "The listed frequencies are harmonic, at Γ and transverse, with each degenerate set given once, and a negative one is imaginary. Stability away from Γ wasn't calculated.", "The remaining notes are on the crystal's structure and ground state.", "Without a U, r²SCAN can turn an insulating oxide or halide with moments into a metal.", "r²SCAN can give a metal moments that are too large, or that the real one lacks, and can choose the wrong order."], "caution": "Some of these results are doubtful; see the notes after them.", "values": {"static_permittivity": null, "electronic_permittivity": 4.01, "ionic_permittivity": null, "refractive_index": 2.0, "principal_refractive_indices": [1.999, 2.005, 2.005], "birefringence": 0.006, "reflectance_below_the_gap": 0.112, "electronic_polarisability_Å3_per_formula_unit": 18.7, "static_permittivity_tensor": null, "electronic_permittivity_tensor": [[4.02, 0, 0], [0, 4.02, 0], [0, 0, 4.0]], "born_charges_e": [{"site": "Cu", "mean": 2.28, "tensor": [[2.54, 0.07, 0.29], [-0.04, 2.13, -0.4], [0.15, -0.37, 2.18]]}, {"site": "Hg", "mean": 1.89, "tensor": [[1.81, -0.05, 0.07], [0.02, 1.98, 0.23], [-0.03, 0.22, 1.89]]}, {"site": "S", "mean": -0.51, "tensor": [[-0.49, 0.01, 0], [-0.01, -0.49, 0], [0, 0, -0.54]]}, {"site": "F1", "mean": -1.3, "tensor": [[-1.6, -0.04, 0], [-0.02, -1.06, 0], [0, 0, -1.25]]}, {"site": "F2", "mean": -1.31, "tensor": [[-1.57, 0, -0.22], [0.02, -1.09, -0.04], [-0.19, -0.05, -1.28]]}], "infrared_active_frequencies_cm-1": [-26, 44, 53, 60, 70, 71, 104, 136, 139, 170, 191, 204, 211, 215, 234, 275, 368, 399, 403, 452, 459], "permittivity_that_each_adds": null, "other_optical_frequencies_cm-1": [-19, 57, 82, 117, 125, 129, 145, 154, 156, 166, 181, 187, 199, 214, 223, 257, 265, 272, 275, 349, 351, 384, 459, 461, 463], "highest_polar_longitudinal_frequency_cm-1": 480}, "structure": {"origin_choice": 2, "cell": {"a": 10.74}, "sites": [["Cu", "16c", 0, 0, 0], ["Hg", "16d", 0.5, 0.5, 0.5], ["S", "8b", 0.375, 0.375, 0.375], ["F", "48f", 0.3174, 0.125, 0.125]], "relaxed_in": "r²SCAN", "starting_structure": "a measured one from the Crystallography Open Database"}, "ground_state": {"method": "r²SCAN", "program": "dft", "energy_above_hull_meV_per_atom": 7, "magnetic_order": "ferromagnetic", "kind_of_order_is_decided_in_this_method": false}, "notes_on_the_results": {"notes": ["Those differ slightly, which adds to the error of any difference between the runs, and can by itself fail a check.", "In r²SCAN the gap is under 0.3 eV, so the crystal was relaxed again in PBEsol+U, with a U of 7 eV on Cu. These results are for that crystal, and the structure that is given is the one from which it began. The new cell is 0.9% larger, with the space group I4_1/a, and its gap on the k-mesh is 2.22 eV. Any axes, sites and symmetries in these results are that group's.", "The static permittivity is too unsure to count as a result. A vibration at Γ is imaginary, at 26i cm⁻¹, so in PBEsol+U the crystal would distort, unless zero-point motion or heat holds it. The ions' response holds only at a minimum. From the electrons and the real vibrations alone, the static permittivity would be 14.3 in the plane of a and b and 16.5 along c, with a mean of 15.0. That leaves out a polar vibration that came out imaginary or at zero, so a real crystal's value may be far higher for a field along that vibration's dipole.", "The lowest optical vibration's kinetic energy is 98% Hg, and the highest one's 70% F and 30% Cu.", "The crystal has no gap in r²SCAN, and a separate run found one of 2.61 eV in HSE06. That gap is from a start with the d or f orbitals filled another way, which ends 120 meV per atom below the usual start, with no atom moved. That gap is without spin–orbit coupling, which could narrow or close it. A run from such a start needn't keep the magnetic order.", "The remaining notes are on the crystal's structure and ground state.", "The magnetic order is undecided, since the lowest states are too close to rank with confidence.", "The Cu ions lie on a symmetry axis and, by a rough count from the net moment, may have their d level partly filled, and no run started from a Jahn–Teller distortion that alternates from ion to ion. So r²SCAN could have missed a gap that needs such a distortion, or an order of the orbitals or charges."]}, "run_times": {"this_property": ["PBEsol+U single point, 2 runs (22 atoms, 3×3×3 k-mesh, spin-polarised): 15 to 23 s each on 4 vCPUs (AMD EPYC).", "PBEsol+U search for the lowest filling of the orbitals, 3 runs (22 atoms, 2×2×2 k-mesh, spin-polarised, light settings): 13 s to 3.1 min each on 4 vCPUs (AMD EPYC), summing to 5.0 min.", "PBEsol+U single point, 8 runs (22 atoms, spin-polarised): from 11 s (16 k-points, light settings) to 60 s (3×3×3 k-mesh) on 4 vCPUs (AMD EPYC), summing to 2.8 min.", "PBEsol+U single point (22 atoms, 5×5×5 k-mesh, spin-polarised): 13 s on 16 vCPUs (AMD EPYC).", "PBEsol+U relaxation (22 atoms, 3×3×3 k-mesh, spin-polarised, 7 steps): 27 s on 4 vCPUs (AMD EPYC).", "PBEsol+U relaxation (22 atoms, 3×3×3 k-mesh, spin-polarised, 7 steps): 13 s on 16 vCPUs (AMD EPYC).", "PBEsol+U single point with band energies, 2 runs (22 atoms, 5×5×5 k-mesh, spin-polarised): 9 s (bands at 3 k-points) and 21 s (bands at 53 k-points) on 16 vCPUs (AMD EPYC).", "PBEsol+U DFPT Γ-point phonons, permittivity and Born charges with their ground state (22 atoms, 4×4×4 k-mesh, further k-points of its own for the field's response, spin-polarised): 2.7 min on 16 vCPUs (AMD EPYC).", "Together these used 93 vCPU-minutes."]}}